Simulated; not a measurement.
{"property": "XPS core-level shifts at a defect", "host": "β-Ga₂O₃", "formula": "Ga2O3", "space_group": "C2/m", "defect": "N on a site of O next to Zn on a site of Ga", "symbol": "N_O–Zn_Ga(0)", "charge": 0, "series": ["Core-level shifts of N in β-Ga₂O₃", "Core-level shifts of Zn in β-Ga₂O₃", "Core-level shifts of the host's atoms around a guest on a site of O next to Zn on a site of Ga in β-Ga₂O₃"], "method": "Every value is calculated by DFT, and not measured, in the plane-wave PAW program VASP 6.6.1. The cell has 170 sites, on a lattice from r²SCAN in our DFT code, with one mean-value k-point, a cutoff of 410 eV, a finer grid for the density than usual and the PAW files Ga_d_GW, N, O and Zn. The start is the lowest state of this charge in an earlier search of many sites, shapes and spins, in r²SCAN and HSE06. Its relaxation is in the meta-GGA r²SCAN, as a closed shell. That state's bonds, charges and core levels are used to choose at most three atoms, within 5.5 Å of the defect. On that structure, r²SCAN, the screened hybrid HSE06 and the GGA PBEsol give each one's binding energy as the difference of two total energies (ΔSCF), without and with a whole core hole. Its electron leaves the cell, the valence electrons relax, and the atoms and the other core electrons are held. The hole has no spin, and there is no spin–orbit coupling. Such an energy holds a constant of the PAW file, so only its shift is given, from a reference in the same supercell. Our own code aligns each cell with the perfect one by its far atoms' core levels, and takes out the potential of a charged defect's images, as Kumagai and Oba's point charges (Phys. Rev. B 89, 195205) in the crystal's calculated static permittivity. Bader charges are from critic2, with the smooth valence density summed in the whole density's basins, so they can differ from all-electron ones. The warm-ups start from neutral atoms' density, which in a charged cell draws a harmless warning from VASP's mixer (BRMIX).", "definitions": "A positive shift is to a higher binding energy. It's that between two peaks of one sample, with one Fermi level, in the limit of few defects. A defect that moves the Fermi level also moves all the peaks together, which isn't counted. A charged defect's own potential is counted, with no screening by free carriers or by a nearby defect of the other sign. The initial-state part is from the Kohn–Sham core level in the ground state, and the screening part is the rest, which is negative where the electrons screen the hole better than at the reference. The final state is the one that an SCF with a closed shell reached, and there are no satellites, widths or intensities. Few atoms lie beside a dilute defect, so a shift doesn't show that its peak could be seen. A small v is a vacancy.", "lab_check": "This method missed its lab check, whose mark was a mean miss of 25%. On 36 shifts of a host's atom with one or two known bonds changed, r²SCAN's mean miss was 0.63 eV, or 56% of the measured shifts' mean size (59% in HSE06 and 52% in PBEsol). Of the 34 that were measured at 0.3 eV or more, it gave 33 the right sign and 1 almost no shift, but it gave the smaller shift of Si–H in silicon the wrong sign. All are lines of O, C, Si, Ge or As, so no metal's line was checked, and none was measured at a lone defect in a bulk crystal. They are of the same bond at a surface, at an interface or in a film, where its strain, screening and charge differ. Our shift was too large in 13 of the 14 where our defect was charged (mostly O–H), and too small in 15 of the 22 where it was neutral. On 6 shifts between two forms of a guest, mostly in heavily doped or implanted samples, r²SCAN's mean miss was 2.55 eV (89%), with every sign right. Most of that miss is from two shifts in SiO₂ between forms of opposite charge, which it made about 2.5 times too large.", "known_error": "In our tests in r²SCAN, a cell about twice as large moved 35 shifts at 16 charged defects by a mean 0.02 eV (1.5% of their mean size) and at most 0.08, and 12 shifts at 6 neutral ones by a mean 0.04 eV (6%) and at most 0.15, at a deep defect in silicon. A cutoff of 600 eV with harder PAW files for the light elements moved 20 shifts by a mean 0.01 eV (0.7%). Like atoms' core levels in the perfect cells differ by up to 0.04 eV, and mostly by under 0.01, so a shift of under 0.1 eV means little. Searching 61 defects again, with three times the random moves, found a lower state at 7 of their 183 stable charges (4%).", "lines": [{"line": "N 1s", "atom": "N1", "which": "the defect's own N", "neighbours_in_r²SCAN": "1 O at 1.57 Å, 2 Ga at 1.93 to 2.00 Å and 1 Zn at 2.00 Å", "Bader_charge_in_r²SCAN_e": -0.87, "against": "the line of N_O(-1) in the same crystal", "shift_eV": {"r²SCAN": 3.25, "HSE06": 3.38, "PBEsol": 3.04}, "agreement_between_methods": "The three methods agree on the sign. They span 0.34 eV, or 11% of their mean size.", "parts_in_r²SCAN_eV": {"initial_state": 3.06, "screening": 0.19}, "alignment_and_images_included_in_r²SCAN_eV": 0.27, "reference_sites_in_r²SCAN": [{"neighbours": "4 Ga at 1.85 to 1.97 Å", "Bader_charge_e": -1.59}]}, {"line": "Zn 2p", "atom": "Zn2", "which": "the defect's own Zn", "neighbours_in_r²SCAN": "3 O at 1.90 to 1.97 Å and 1 N at 2.00 Å", "Bader_charge_in_r²SCAN_e": 1.27, "against": "the line of Zn_Ga(-1) in the same crystal", "shift_eV": {"r²SCAN": 0.52, "HSE06": 0.54, "PBEsol": 0.58}, "agreement_between_methods": "The three methods agree on the sign. They span 0.06 eV, or 11% of their mean size.", "parts_in_r²SCAN_eV": {"initial_state": 1.1, "screening": -0.58}, "alignment_and_images_included_in_r²SCAN_eV": 0.31, "reference_sites_in_r²SCAN": [{"neighbours": "6 O at 2.00 to 2.21 Å", "Bader_charge_e": 1.38}]}, {"line": "Ga 2p", "atom": "Ga6", "which": "the Ga whose bonds the defect changes most, or one of several such, which is on or near a site of its own, 1.9 Å from the nearest part of the defect", "neighbours_in_r²SCAN": "3 O at 1.84 to 1.87 Å and 1 N at 1.93 Å", "Bader_charge_in_r²SCAN_e": 1.84, "against": "the line of Ga on the same kind of site in the perfect crystal", "shift_eV": {"r²SCAN": -0.06, "HSE06": -0.04, "PBEsol": -0.06}, "shift_from_the_mean_line_of_all_its_sites_eV": {"r²SCAN": -0.01, "HSE06": 0.0, "PBEsol": 0.01}, "agreement_between_methods": "The three methods agree that it's within 0.1 eV of zero. They span 0.02 eV.", "parts_in_r²SCAN_eV": {"initial_state": 0.09, "screening": -0.15}, "alignment_and_images_included_in_r²SCAN_eV": -0.03, "reference_sites_in_r²SCAN": [{"is_this_atom's": true, "share": 0.5, "neighbours": "4 O at 1.84 to 1.87 Å", "Bader_charge_e": 1.91, "shift_from_the_mean_eV": 0.04}, {"share": 0.5, "neighbours": "6 O at 1.94 to 2.08 Å", "Bader_charge_e": 2.0, "shift_from_the_mean_eV": -0.04}]}], "structure_in_r²SCAN": {"shape": "One N lies 0.61 Å from a 3-fold site of O, with 1 O at 1.57 Å, 2 Ga at 1.93 to 2.00 Å and 1 Zn at 2.00 Å. One Zn lies on a 4-fold site of Ga, with 3 O at 1.90 to 1.97 Å and 1 N at 2.00 Å. Those two atoms are 2.00 Å apart. The site of O that holds N is of kind 2 of 3, which has 3 Ga at 1.84 to 1.94 Å in the perfect crystal. The site of Ga that holds Zn is of kind 1 of 2, which has 4 O at 1.84 to 1.87 Å in the perfect crystal.", "largest_force_eV_per_Å": 0.03, "triplet_above_the_closed_shell_at_this_structure_and_k_point_eV": 3.11, "nearest_and_most_shifted_atoms": {"columns": "atom, x, y and z (Å from the defect's middle), Bader charge (e), and initial-state shift (eV; Ga 2p, N 1s, O 1s and Zn 2p) from its own site in the perfect crystal, or for one of the defect's own atoms from its reference", "rows": ["N1 0.471 0.769 0.427 -0.87 +3.06", "Zn2 -0.471 -0.768 -0.427 +1.27 +1.10", "O3 0.124 0.764 1.957 -0.94 +2.63", "O4 -0.957 -0.774 -2.268 -1.28 -0.55", "O5 0.579 -2.361 -0.152 -1.29 -0.78", "Ga6 -0.470 2.248 -0.376 +1.84 +0.09", "O7 -1.924 -0.777 0.902 -1.29 -0.46", "Ga8 2.457 0.732 0.199 +1.94 +0.01", "O9 2.349 2.341 1.585 -1.30 -0.07", "O10 2.346 -0.836 1.579 -1.30 -0.07", "O11 -1.885 2.286 0.846 -1.30 -0.02", "Ga12 0.989 2.328 2.809 +1.89 +0.54", "Ga13 0.977 -0.834 2.789 +1.89 +0.54", "Ga14 -0.459 -3.805 -0.469 +1.90 -0.28", "O15 2.729 2.243 -0.989 -1.30 +0.07", "O16 0.522 3.797 -0.160 -1.30 -0.09", "O17 1.320 -0.741 4.574 -1.29 +0.24"]}, "references": {"N_O(-1)": "One N lies on a 4-fold site of O, with 4 Ga at 1.85 to 1.97 Å. The site of O that holds N is of kind 1 of 3, which has 4 Ga at 1.87 to 2.07 Å in the perfect crystal.", "Zn_Ga(-1)": "One Zn lies on a 6-fold site of Ga, with 6 O at 2.00 to 2.21 Å. The site of Ga that holds Zn is of kind 2 of 2, which has 6 O at 1.94 to 2.07 Å in the perfect crystal."}, "primitive_cell_Å": ["0.0000 3.0398 0.0000", "-1.3888 0.0000 5.6410", "6.1283 -1.5199 0.0022"], "supercell_matrix": [[-2, -2, -1], [-4, 1, 0], [1, -1, -2]], "nearest_image_Å": 12.6}, "run_times": ["r²SCAN relaxation in VASP, with core levels and a triplet's single point, 3 runs (170 atoms): 1,278 to 2,932 s each on 16 vCPUs (AMD EPYC, Intel Xeon).", "r²SCAN relaxation of the perfect cell in VASP, with core levels (170 atoms): 1,010 s on 16 vCPUs (AMD EPYC).", "r²SCAN single point in VASP, and its Bader charges in critic2, 4 runs (170 atoms): 513 to 824 s each on 16 vCPUs (AMD EPYC, Intel Xeon).", "r²SCAN single points without a core hole and with each, in VASP, from a semilocal warm-up, 5 runs (170 atoms): 1,488 to 2,425 s each on 16 vCPUs (AMD EPYC).", "HSE06 single point without a core hole, in VASP, from a semilocal warm-up, 4 runs (170 atoms): 2,408 to 3,351 s each on 16 vCPUs (AMD EPYC, Intel Xeon).", "HSE06 single point with a core hole, in VASP, from a semilocal warm-up, 10 runs (170 atoms): 2,048 to 3,266 s each on 16 vCPUs (AMD EPYC, Intel Xeon).", "PBEsol single points without a core hole and with each, in VASP, from a semilocal warm-up, 5 runs (170 atoms): 427 to 1,092 s each on 16 vCPUs (AMD EPYC, Intel Xeon).", "PBEsol single point without a core hole, in VASP, from a semilocal warm-up (170 atoms): 371 s on 16 vCPUs (AMD EPYC)."]}